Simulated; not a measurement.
{"formula": "AgAuIn2", "space_group": "Amm2", "property": "orbital make-up of the electronic states", "method": {"name": "r²SCAN, with Löwdin's projections of the states", "program": "our DFT code", "known_error": "In our tests on 61 crystals, our DFT code and VASP agreed within 0.05 eV on a centre and 1 point on a share nine times in ten, but another choice of orbitals often changes a share by 10 to 60% of itself, and typically moves a centre by 0.1 eV, or by 0.3 for an early metal's d and 0.7 for a metal's p."}, "notes": ["Our DFT code projects the states on free atoms' orbitals, made orthogonal by Löwdin's method, and our own script averages over energy, so counts and shares are approximate.", "A shell's centre is the mean energy of the middle 80% of its filled states, over all its element's atoms, and its marks are the means around their 10% and 90% points. Its count includes its share of the bonds, so a formally empty shell has one too.", "Energies are from the Fermi level, and states are counted down to −12 eV, or −17 for In 5s and In 5p. A shell may have gaps between its marks, so its centre is a mean and needn't be a level. Weight in a distant band can pull a mark far out, and the centre too.", "Densities of states are of both spins, and are converged to about 5%, except beside narrow peaks and in dips. Those at the Fermi level are averaged over about 0.1 eV, so beside a steep edge they take in its tail.", "The rest of the states lies in shells that aren't named, such as most elements' outer s, or in no orbital, as between the atoms. Most metals' empty p shells aren't projected on, so their neighbours' counts and shares take in part of that weight.", "These states are calculated without spin–orbit coupling, which would split Au 5d and In 5p."], "values": {"filled_shells": {"Ag 4d": {"electrons_per_atom": 9.8, "centre_eV": -5.28, "lower_mark_eV": -6.2, "upper_mark_eV": -4.1}, "Au 5d": {"electrons_per_atom": 9.6, "centre_eV": -4.86, "lower_mark_eV": -6.1, "upper_mark_eV": -3.6}, "In 5s": {"electrons_per_atom": 1.4, "centre_eV": -5.1, "lower_mark_eV": -8.3, "upper_mark_eV": -1.0}, "In 5p": {"electrons_per_atom": 2.0, "centre_eV": -3.57, "lower_mark_eV": -7.5, "upper_mark_eV": -0.5}}, "states_at_the_fermi_level_per_eV_per_atom": 0.3, "mean_states_per_eV_per_atom_in_ranges_from_the_fermi_level": {"−1.5 to 0 eV": 0.35, "−0.3 to 0 eV": 0.32, "0 to 0.3 eV": 0.28, "0 to 1.5 eV": 0.31}, "shares_at_the_fermi_level_percent": {"In 5p": 57, "In 5s": 18, "Au 5d": 6, "Ag 4d": 4, "the rest": 15}, "states_at_the_fermi_level_per_eV_per_atom_of_its_element": {"Ag 4d": 0.044, "Au 5d": 0.068, "In 5s": 0.11, "In 5p": 0.34}}, "structure": {"cell": {"a": 4.395, "b": 3.614, "c": 10.628}, "sites": [["Ag", "2a", 0, 0, 0], ["Au", "2b", 0.5, 0, 0.1709], ["In", "2a", 0, 0, 0.7346], ["In", "2b", 0.5, 0, 0.4367]], "relaxed_in": "r²SCAN", "starting_structure": "a calculated one from the Alexandria database"}, "ground_state": {"method": "r²SCAN", "program": "our DFT code", "energy_above_hull_meV_per_atom": 92, "magnetic_order": "none"}, "notes_on_the_results": {"notes": ["Within 1.5 eV of the Fermi level the density of states, per eV and atom and averaged over about 0.1 eV, is highest (0.38) at −1.15 eV. Within 1.5 eV of the Fermi level it is lowest (0.28) at +0.35 eV.", "The remaining notes are on the crystal's structure and ground state.", "The crystal's relaxation began in space group Pm with 4 atoms in the primitive cell, and ended within 0.03 Å of the higher symmetry of space group Amm2."]}, "run_times": {"this_property": ["Our DFT code, r²SCAN single point with density of states (4 atoms, 560 k-points, 3,705-point k-mesh for the density of states): 30 s on 16 vCPUs (AMD EPYC)."]}}